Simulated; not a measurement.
{"formula": "Hf2SnC", "space_group": "P6_3/mmc", "property": "relaxed structure and ground state", "method": {"name": "PBE0", "program": "dft", "in_general": "The crystal is relaxed with density functional theory in a plane-wave PAW code, using PBE0, a hybrid functional with a quarter of exact exchange, with spin. DFT starts from a learned potential's guess (PET-MAD or PET-OMat) where that lies near the starting structure, and from the starting structure too where the guess goes far. A few collinear magnetic orders are tried wherever a moment survives, and the relaxation keeps the starting symmetry unless such an order lowers it. All this is at 0 K, for perfectly ordered crystals, without zero-point energy, spin–orbit coupling, a Hubbard U or long-range dispersion forces. Here r²SCAN relaxes each crystal first and searches its magnetic orders. PBE0 then relaxes it again on a coarser k-mesh, and its energy is corrected to the usual mesh by the change that r²SCAN shows between the two. In HSE06, where we tested it, that leaves an error of about 2 meV per atom in an insulator, and up to 20 in a metal. Where both functionals give a crystal no moments and a gap of over 0.15 eV, and r²SCAN shows that the coarser mesh displaces its structure, that is corrected in the same way."}, "notes": ["PBE0 began from r²SCAN's result, and ran on a coarser k-mesh. Its energy is corrected to the usual mesh by the change that r²SCAN shows between the two, which in a metal leaves it uncertain by 5 to 20 meV per atom."], "values": {"volume_Å3_per_atom": 17.28, "density_g_per_cm3": 11.72, "formation_energy_eV_per_atom": -0.83, "band_gap_eV": 0.0, "magnetic_order": "none"}, "structure": {"cell": {"a": 3.316, "c": 14.519}, "sites": [["Hf", "4f", "1/3", "2/3", 0.585], ["Sn", "2c", "1/3", "2/3", 0.25], ["C", "2a", 0, 0, 0]], "relaxed_in": "PBE0", "starting_structure": "a calculated one from the Materials Project", "before_relaxation": {"space_group": "P6_3/mmc", "cell": {"a": 3.327, "c": 14.416}, "sites": [["Hf", "4f", "1/3", "2/3", 0.5844], ["Sn", "2c", "1/3", "2/3", 0.25], ["C", "2a", 0, 0, 0]]}}, "notes_on_the_results": {"notes": ["Relaxed Hf₂SnC: space group P6_3/mmc, 8 atoms in the primitive cell, 17.28 Å³ per atom, 11.72 g/cm³", "Neighbours: Hf has 3 C at 2.28 Å, 3 Sn at 3.07 Å and 9 Hf (3 at 3.12 and 6 at 3.32 Å). Sn has 6 Hf at 3.07 Å and 6 Sn at 3.32 Å [anticuboctahedron]. C has 6 Hf at 2.28 Å [CHf₆ octahedron, angles 87 to 93°].", "Formation energy: −0.830 eV per atom, from hcp Hf (space group P6_3/mmc), grey Sn (space group Fd-3m) and graphite (space group P6_3/mmc).", "Magnetism: no moments. No lower state with moments came from a search in r²SCAN.", "r²SCAN had relaxed the crystal to 17.32 Å³ per atom.", "Band gap (PBE0): none, so it is a metal."]}, "run_times": {"this_calculation": ["r²SCAN single point, 7 runs (8 atoms): from 5 s (363 k-points, light settings) to 10 s (900 k-points) on 4 vCPUs (AMD EPYC), summing to 49 s.", "r²SCAN relaxation (8 atoms, 363 k-points, 5 steps): 8 s on 4 vCPUs (AMD EPYC).", "r²SCAN relaxation (8 atoms, 900 k-points, 5 steps): 7 s on 16 vCPUs (AMD EPYC).", "PBE0 relaxation (8 atoms, 128 k-points, 5 steps): 4.2 min on 16 vCPUs (Intel Xeon).", "Together these used 74 vCPU-minutes."]}}